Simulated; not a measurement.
{"formula": "Eu5Cd2Sb5O", "space_group": "Cmcm", "property": "magnetic ordering temperature, exchange couplings and magnons", "method": {"name": "r²SCAN+U (U = 5.4 eV on Eu) linear response, with a classical Monte Carlo", "program": "The DFT code and UppASD 6.0.2"}, "notes": ["These values belong to the calculated collinear order, which may well not be the real one, and another order would have others.", "The spins are turned slightly, with all the electrons free to relax, and the energy is mapped on E = −Σ J e·e over pairs of unit vectors, so a positive J favours parallel spins.", "The model leaves out anisotropy, which can hold a collinear order against a small gain.", "The Curie–Weiss temperature is much rougher than an ordering temperature, and can have the wrong sign where couplings compete.", "A coupling's neighbours are the number of such pairs that an atom of its first site has, on average.", "An element's sites are numbered as they come in the structure.", "The values leave out spin–orbit coupling.", "The remaining notes are on the crystal's structure and ground state.", "r²SCAN can make the volume of a compound of divalent Eu 5% too small."], "caution": "Some of these results are doubtful; see the notes after them.", "structure": {"cell": {"a": 4.613, "b": 21.534, "c": 14.562}, "sites": [["Eu", "4a", 0, 0, 0], ["Eu", "4c", 0, 0.093, 0.25], ["Eu", "4c", 0, 0.891, 0.25], ["Eu", "8f", 0, 0.2748, 0.1267], ["Cd", "8f", 0, 0.3703, 0.5851], ["Sb", "4c", 0, 0.7045, 0.25], ["Sb", "8f", 0, 0.151, 0.5205], ["Sb", "8f", 0, 0.4994, 0.6517], ["O", "4c", 0, 0.3405, 0.25]], "relaxed_in": "r²SCAN+rVV10", "starting_structure": "a measured one from the Crystallography Open Database"}, "values": {"curie_temperature_K": null, "mean_field_temperature_K": null, "curie_weiss_temperature_K": 20, "model_keeps_the_order": false, "magnon_bandwidth_meV": null, "mean_spins_with_what_they_induce_μB": {"Eu1": 6.97, "Eu2": 6.97, "Eu3": 6.95, "Eu4": 6.87}, "chief_couplings": [{"pair": "Eu4–Eu4", "distance_Å": 3.59, "neighbours": 1, "J_meV": 6.07}, {"pair": "Eu4–Eu4", "distance_Å": 4.48, "neighbours": 2, "J_meV": 1.36}, {"pair": "Eu4–Eu4", "distance_Å": 4.61, "neighbours": 2, "J_meV": 0.84}, {"pair": "Eu3–Eu4", "distance_Å": 3.85, "neighbours": 4, "J_meV": 2.6}, {"pair": "Eu1–Eu2", "distance_Å": 4.16, "neighbours": 2, "J_meV": 0.93}, {"pair": "Eu2–Eu4", "distance_Å": 4.31, "neighbours": 2, "J_meV": 1.02}, {"pair": "Eu1–Eu1", "distance_Å": 7.28, "neighbours": 2, "J_meV": 1.53}]}, "ground_state": {"method": "r²SCAN+rVV10", "program": "dft", "energy_above_hull_meV_per_atom": 0, "magnetic_order": "ferromagnetic"}, "notes_on_the_results": {"notes": ["Europium's couplings are weak, so they can be sensitive to the PAW data, to the U, and to the orbitals on which that acts, which here are orthogonalised pseudo-atomic ones.", "In this calculation it is a metal.", "All of one atom's couplings add up to: Eu1 +0.89, Eu2 −1.68, Eu3 +7.52, Eu4 +9.63 meV. The model fades them out between 12 and 24 Å, and each sum is of the faded ones, though the chief couplings are given whole. Couplings that aren't listed change these sums markedly.", "Cooled in UppASD, the model ends in a spiral or canted state, 3.6 meV per spin below this order. That gain is 57.9% of the cooled state's energy. In that state the Eu3–Eu4 pairs at 3.85 Å that are parallel in this order have a mean cosine of +0.84, and the Eu2–Eu3 pairs at 6.34 Å that are parallel in this order have a mean cosine of −0.31.", "In a classical Monte Carlo (UppASD) the cooled state orders at 30 K, against 63 K in mean field. Since that state isn't the collinear order that was calculated, neither of its temperatures is given as a value. Couplings from small turns may not hold so far from the calculated order, so they suggest only that turning some spins would lower it.", "The response is on a k-mesh of 144 points, with a smearing of 0.1 eV.", "A metal's distant couplings converge slowly. In our test on 142 metals of up to 16 atoms, by the force theorem, a k-mesh 1.5 times as fine, with the couplings faded out by 36 Å, changed the mean-field temperature by a median 1%. It changed those stiffnesses and magnon speeds that we would give as values by a median 3%, and one in ten by over 14%, and it reversed the order's stability against small turns in 9 of the metals.", "The remaining notes are on the crystal's structure and ground state.", "r²SCAN puts europium's filled 4f states too high, which often closes a gap, and then makes its magnetic order unreliable. In that functional the crystal's electrons nearly fill whole bands, so the real one may well be a semiconductor.", "r²SCAN+rVV10 can choose the wrong magnetic order in a metal."]}, "run_times": {"this_property": ["r²SCAN+U single point (26 atoms, 24 k-points, spin-polarised, light settings): 1.8 min on 16 vCPUs (Intel Xeon).", "r²SCAN+U single point with exchange couplings (26 atoms, 144 k-points, spin-polarised): 43 min on 60 vCPUs (Intel Xeon).", "UppASD, classical Heisenberg Monte Carlo temperature scan with the model's ground state (10 spins and 4,032 couplings per cell, supercells of some thousands of spins): 8.5 min on 2 vCPUs (AMD EPYC).", "Together these used 43 vCPU-hours."]}}